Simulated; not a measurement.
{"material": "amorphous SiO₂/largely crystalline HfO₂ with an oxide layer of 50% Pr and 50% Zr", "family": "dipole layers between amorphous silica and largely crystalline hafnia", "design": {"dopant": "Zr", "codopant": "Pr", "share": 50}, "added_cations_1e14_per_cm2": {"Pr": 3.63, "Zr": 3.63}, "method": "Learned potentials made this structure. NEP89 quenched the two films, and PET-MAD relaxed them, and then, with every mass set to 25 u, melted the middle of the stack at 5000 K, held it at 3200 K for 4.5 ps, cooled it to 1400 K in 9 ps and then to 100 K, and relaxed it. r²SCAN in our DFT code at 500 eV (PAW, Γ point, dipole correction) then relaxed it for up to 12 steps, towards 0.12 eV/Å. Atoms tagged 0 stayed where the potentials put them, and those tagged 2 moved as one body. The undoped stacks' and crystalline oxides' values were calculated beforehand in our DFT code, with the same PAW files. A threshold shift is the vacuum step of a blank, which is the same stack with a layer of HfO₂, less this stack's. The learned potential is poor for open 4f shells, so it melted La in place of Pr, and only the DFT relaxation tells the two apart. There Pr is trivalent, with its 4f electrons held in the core, so their levels are left out of the gap.", "check_against_measurements": "This method missed its check: for six elements, differences between mean shifts were 0.32 V off, where 0.25 was allowed and predicting no change gives 0.44. That supports a large change's direction, and not its size. The other quantities are unchecked. No measured shift was compared for Pr. No measured shift was compared for Zr.", "limits": "There is no silicon channel, gate metal or fixed charge, and the layer was put at the interface by hand. The potentials have no explicit long-range electrostatics. PET-MAD's energies favour large dipoles more than r²SCAN's do, so it probably exaggerates differences between layers. The slab's free faces can set its gap. The melt's height is fixed by an assumed volume for each oxide, which the added thickness mostly repeats.", "note": "This is one small glass. Its step scatters from glass to glass by 0.6 to 1.2 V, depending on the layer, so only the mean of many is a prediction. A state's shares are as our DFT code divides it among the atoms, and another division would give other shares.", "caution": "Some of these results are doubtful; see the notes after them.", "zero_of_the_shifts": "The blank only adds HfO₂ to HfO₂, which should shift nothing, yet its vacuum step lies 0.26 ± 0.05 V from that of the stack with no layer, for an unknown cause. So the zero of these shifts is unsure by about that much, and those from the blank were mostly more negative than the measured ones.", "threshold_shift_of_all_cells_V": {"mean": -0.477, "standard_error": 0.066, "cells": 127, "mean_from_the_stack_with_no_layer": -0.214}, "r2SCAN": {"vacuum_step_hafnia_less_silica_eV": -0.033, "slab_gap_eV": 4.0, "highest_filled_state_shares": {"Si": 0.0, "O": 0.96, "Hf": 0.04, "Zr": 0.0, "Pr": 0.0}, "lowest_empty_state_shares": {"Si": 0.14, "O": 0.62, "Hf": 0.03, "Zr": 0.15, "Pr": 0.06}, "threshold_shift_V": -1.372, "largest_force_left_eV_per_angstrom": 0.108, "dopants": {"Pr": {"effective_coordination_number": 6.05, "oxygen_bond_angstrom": 2.46, "share_of_its_oxygens_on_Si": 0.18, "share_of_its_oxygens_on_Hf": 0.64}, "Zr": {"effective_coordination_number": 5.13, "oxygen_bond_angstrom": 2.076, "share_of_its_oxygens_on_Si": 0.15, "share_of_its_oxygens_on_Hf": 0.65}}, "Si_O_Si_bridges": 47, "oxygens_on_one_Si": 3, "O_O_bonds": 0}, "structure_from_the_learned_potentials": {"cell_angstrom": [10.5, 10.5, 29.0], "elements": "Si O Si O O Si Si O Si O O O O Si O Si O O O O Si O Si O O Si Si Si O O O O Si O O Si O O O Si O O O Si O Si O O O O O O O Si Si O O O O O O O Si Si Si O Si O O Si O O O Hf O O O Hf Hf O Hf O O O O O O O O O O Hf O O O Hf O O O Hf O O O O O Hf O O O Hf O Hf O Hf Hf O Hf O O O O O Hf Hf O Hf Hf O O O Hf O Hf Hf O O Hf O O O Hf O Hf Hf O O Zr O O O Zr O Zr O O O O O Pr Pr Pr O O Zr Pr O", "tags": "0000110001101111111110100001111010101101010011010100110011100000000011001221112122121221222111111121221122212212212212111222111122122112212221111111111111111111111111", "positions_angstrom": [[4.75, 7.036, 8.511], [2.42, 5.132, 5.765], [0.911, 1.338, 6.03], [9.968, 1.146, 5.261], [8.499, 1.055, 11.95], [7.182, 5.519, 9.16], [4.015, 5.354, 6.143], [6.361, 6.863, 8.721], [9.177, 10.267, 5.694], [10.245, 8.063, 9.714], [3.288, 0.949, 12.304], [8.077, 5.046, 7.863], [2.152, 3.266, 12.656], [4.398, 0.744, 10.991], [6.057, 4.529, 9.844], [0.233, 8.103, 11.267], [2.45, 5.679, 13.079], [10.354, 6.578, 11.728], [4.624, 0.563, 9.328], [2.152, 8.853, 9.147], [1.493, 4.736, 9.25], [4.184, 5.686, 7.751], [3.059, 8.476, 10.433], [8.884, 2.545, 7.976], [4.571, 6.675, 5.354], [6.017, 2.934, 6.118], [1.333, 4.062, 6.358], [7.083, 1.438, 11.268], [1.855, 8.119, 11.524], [9.466, 4.44, 12.464], [3.982, 9.55, 11.158], [9.097, 10.41, 7.334], [1.983, 1.689, 12.94], [2.568, 8.235, 5.374], [2.578, 4.604, 10.446], [8.727, 3.839, 7.002], [10.026, 9.418, 11.852], [7.073, 1.347, 9.64], [7.56, 3.459, 5.913], [9.579, 5.221, 11.072], [10.188, 4.301, 6.365], [4.213, 5.774, 16.863], [1.618, 2.688, 5.524], [0.97, 7.788, 8.726], [1.482, 6.285, 8.82], [9.927, 0.49, 11.391], [4.386, 8.223, 7.45], [0.637, 1.24, 12.134], [6.209, 0.022, 7.369], [9.896, 0.726, 9.784], [0.701, 8.116, 7.192], [10.209, 9.089, 5.173], [0.026, 4.478, 9.955], [2.922, 4.543, 12.031], [6.171, 10.5, 5.739], [0.667, 1.459, 7.629], [8.241, 5.768, 10.368], [4.869, 7.218, 14.721], [4.033, 7.257, 9.955], [5.818, 1.536, 5.278], [7.659, 10.104, 5.164], [1.819, 3.884, 7.88], [4.148, 8.184, 5.828], [5.887, 1.155, 8.479], [1.2, 8.951, 5.888], [4.926, 4.071, 5.725], [9.696, 1.158, 8.22], [5.078, 9.391, 5.238], [3.444, 3.532, 15.936], [5.485, 3.678, 11.105], [1.77, 10.483, 5.899], [5.759, 2.565, 7.688], [9.432, 6.958, 19.797], [4.34, 2.459, 23.412], [0.339, 9.463, 21.824], [6.91, 4.131, 20.035], [4.58, 4.562, 12.182], [4.975, 9.35, 19.787], [7.006, 7.709, 22.309], [1.575, 7.695, 20.228], [4.342, 5.958, 23.411], [3.196, 0.71, 23.834], [9.622, 9.633, 18.881], [5.638, 7.708, 23.781], [1.664, 5.861, 18.061], [0.342, 5.961, 21.823], [5.59, 9.462, 21.825], [7.979, 1.394, 16.178], [0.387, 4.209, 23.778], [8.116, 2.459, 22.02], [8.118, 5.96, 22.018], [9.459, 0.297, 17.158], [6.821, 7.904, 20.161], [6.895, 6.575, 17.929], [10.103, 9.921, 15.538], [5.795, 6.082, 19.575], [9.292, 1.902, 18.736], [1.424, 0.852, 20.219], [8.446, 4.209, 23.831], [0.588, 5.943, 19.788], [5.587, 2.46, 21.825], [3.198, 7.71, 23.833], [6.205, 9.564, 14.974], [9.864, 4.445, 18.87], [0.336, 2.458, 21.821], [9.591, 2.458, 23.408], [3.195, 4.21, 23.836], [6.326, 4.842, 14.805], [5.637, 4.208, 23.781], [9.594, 9.458, 23.412], [5.875, 0.679, 20.04], [9.591, 5.958, 23.409], [0.39, 0.71, 23.78], [8.036, 3.416, 18.449], [1.754, 4.21, 22.308], [2.868, 9.46, 22.021], [2.588, 1.709, 16.437], [5.59, 5.959, 21.824], [4.344, 7.357, 19.436], [7.887, 9.358, 17.061], [1.639, 4.113, 20.137], [8.448, 0.711, 23.836], [4.342, 9.46, 23.41], [7.004, 0.709, 22.31], [8.411, 4.253, 16.7], [1.135, 9.497, 19.417], [8.318, 7.983, 18.66], [1.255, 3.376, 17.368], [2.865, 2.46, 22.023], [2.869, 5.958, 22.021], [5.139, 2.518, 19.596], [5.638, 0.711, 23.783], [1.754, 0.709, 22.306], [3.082, 4.397, 17.866], [9.696, 7.165, 14.284], [8.116, 9.46, 22.028], [1.756, 7.709, 22.307], [5.496, 9.309, 17.861], [8.447, 7.707, 23.835], [0.389, 7.711, 23.78], [7.004, 4.209, 22.307], [3.166, 9.7, 19.088], [0.439, 8.167, 15.738], [0.721, 2.454, 19.226], [4.504, 2.467, 10.746], [10.196, 4.153, 14.935], [10.415, 5.039, 16.821], [0.994, 0.894, 17.609], [3.426, 2.328, 18.44], [5.858, 0.528, 11.811], [0.37, 5.637, 13.75], [1.963, 1.367, 14.513], [4.435, 5.292, 14.925], [4.188, 0.531, 16.073], [9.464, 6.997, 16.977], [1.195, 8.576, 17.581], [6.804, 2.982, 11.823], [6.302, 2.4, 18.006], [4.054, 9.465, 13.985], [3.399, 7.992, 17.281], [7.259, 7.374, 15.58], [1.215, 6.114, 15.547], [2.316, 8.633, 15.091], [6.228, 0.187, 16.583], [8.094, 3.276, 14.609], [4.455, 4.524, 19.361]]}, "structure_after_r2SCAN": {"cell_angstrom": [10.5, 10.5, 29.0], "elements": "Si O Si O O Si Si O Si O O O O Si O Si O O O O Si O Si O O Si Si Si O O O O Si O O Si O O O Si O O O Si O Si O O O O O O O Si Si O O O O O O O Si Si Si O Si O O Si O O O Hf O O O Hf Hf O Hf O O O O O O O O O O Hf O O O Hf O O O Hf O O O O O Hf O O O Hf O Hf O Hf Hf O Hf O O O O O Hf Hf O Hf Hf O O O Hf O Hf Hf O O Hf O O O Hf O Hf Hf O O Zr O O O Zr O Zr O O O O O Pr Pr Pr O O Zr Pr O", "tags": "0000110001101111111110100001111010101101010011010100110011100000000011001221112122121221222111111121221122212212212212111222111122122112212221111111111111111111111111", "positions_angstrom": [[4.75, 7.036, 8.511], [2.42, 5.132, 5.765], [0.911, 1.338, 6.03], [9.968, 1.146, 5.261], [8.432, 0.96, 11.943], [7.212, 5.547, 9.146], [4.015, 5.354, 6.143], [6.361, 6.863, 8.721], [9.177, 10.267, 5.694], [10.25, 8.14, 9.69], [3.135, 1.018, 12.032], [8.077, 5.046, 7.863], [2.106, 3.388, 12.466], [4.344, 0.788, 10.891], [6.128, 4.53, 9.816], [0.239, 8.115, 11.249], [2.641, 5.789, 12.913], [10.488, 6.518, 11.538], [4.574, 0.574, 9.251], [2.182, 8.834, 9.108], [1.515, 4.737, 9.229], [4.184, 5.686, 7.751], [3.064, 8.482, 10.417], [8.884, 2.545, 7.976], [4.571, 6.675, 5.354], [6.017, 2.934, 6.118], [1.333, 4.062, 6.358], [7.046, 1.401, 11.275], [1.857, 8.164, 11.492], [9.445, 4.447, 12.368], [4.012, 9.559, 11.102], [9.097, 10.41, 7.334], [1.926, 1.807, 12.786], [2.568, 8.235, 5.374], [2.692, 4.656, 10.327], [8.727, 3.839, 7.002], [10.04, 9.426, 11.848], [7.051, 1.303, 9.645], [7.56, 3.459, 5.913], [9.613, 5.204, 10.986], [10.188, 4.301, 6.365], [4.459, 5.916, 16.659], [1.618, 2.688, 5.524], [0.97, 7.788, 8.726], [1.438, 6.279, 8.796], [9.886, 0.487, 11.386], [4.386, 8.223, 7.45], [0.524, 1.36, 12.094], [6.209, 0.022, 7.369], [9.866, 0.724, 9.776], [0.701, 8.116, 7.192], [10.209, 9.089, 5.173], [0.06, 4.407, 9.909], [3.018, 4.6, 11.912], [6.171, 10.5, 5.739], [0.667, 1.459, 7.629], [8.296, 5.831, 10.31], [4.96, 7.429, 14.565], [4.042, 7.254, 9.954], [5.818, 1.536, 5.278], [7.659, 10.104, 5.164], [1.819, 3.884, 7.88], [4.148, 8.184, 5.828], [5.887, 1.155, 8.479], [1.2, 8.951, 5.888], [4.926, 4.071, 5.725], [9.696, 1.158, 8.22], [5.078, 9.391, 5.238], [3.646, 3.742, 15.624], [5.553, 3.672, 11.054], [1.77, 10.483, 5.899], [5.759, 2.565, 7.688], [9.658, 7.13, 19.415], [4.584, 2.657, 23.023], [0.583, 9.661, 21.435], [7.16, 4.355, 19.685], [4.663, 4.543, 12.125], [5.197, 9.535, 19.385], [7.25, 7.907, 21.921], [1.811, 7.903, 19.843], [4.586, 6.156, 23.022], [3.44, 0.908, 23.445], [9.844, 9.83, 18.519], [5.882, 7.906, 23.393], [1.888, 6.066, 17.706], [0.586, 6.159, 21.435], [5.834, 9.66, 21.437], [8.183, 1.567, 15.763], [0.631, 4.407, 23.39], [8.36, 2.657, 21.632], [8.362, 6.158, 21.63], [9.674, 0.489, 16.799], [7.055, 8.092, 19.771], [7.095, 6.791, 17.541], [10.308, 10.099, 15.185], [6.004, 6.277, 19.189], [9.497, 2.085, 18.339], [1.663, 1.05, 19.848], [8.69, 4.407, 23.443], [0.832, 6.166, 19.434], [5.831, 2.658, 21.436], [3.442, 7.908, 23.444], [6.478, 9.674, 14.595], [10.104, 4.607, 18.572], [0.58, 2.656, 21.432], [9.835, 2.656, 23.02], [3.439, 4.408, 23.448], [6.537, 5.13, 14.494], [5.881, 4.406, 23.392], [9.838, 9.656, 23.023], [6.134, 0.853, 19.632], [9.835, 6.156, 23.02], [0.634, 0.908, 23.392], [8.256, 3.624, 18.135], [1.998, 4.408, 21.919], [3.112, 9.658, 21.633], [2.834, 1.891, 16.181], [5.834, 6.157, 21.435], [4.561, 7.551, 19.106], [8.103, 9.567, 16.723], [1.918, 4.309, 19.729], [8.692, 0.909, 23.447], [4.586, 9.658, 23.022], [7.248, 0.907, 21.922], [8.602, 4.502, 16.417], [1.366, 9.706, 19.03], [8.558, 8.177, 18.292], [1.487, 3.545, 17.064], [3.109, 2.658, 21.634], [3.113, 6.156, 21.633], [5.387, 2.691, 19.239], [5.882, 0.909, 23.394], [1.998, 0.907, 21.918], [3.278, 4.575, 17.631], [9.877, 7.266, 13.958], [8.36, 9.658, 21.639], [2.0, 7.907, 21.919], [5.671, 9.466, 17.44], [8.691, 7.905, 23.447], [0.633, 7.909, 23.391], [7.248, 4.407, 21.919], [3.392, 9.895, 18.676], [0.644, 8.355, 15.401], [0.905, 2.644, 18.902], [4.57, 2.494, 10.636], [10.438, 4.233, 14.733], [10.614, 5.216, 16.556], [1.217, 1.064, 17.291], [3.693, 2.485, 18.087], [5.764, 0.564, 11.8], [0.573, 5.696, 13.556], [2.024, 1.548, 14.344], [4.619, 5.468, 14.706], [4.446, 0.749, 15.626], [9.648, 7.179, 16.631], [1.385, 8.73, 17.226], [6.841, 2.961, 11.806], [6.547, 2.63, 17.647], [4.304, 9.618, 13.733], [3.602, 8.124, 16.934], [7.477, 7.498, 15.256], [1.407, 6.286, 15.259], [2.497, 8.816, 14.782], [6.474, 0.325, 16.176], [8.251, 3.497, 14.352], [4.691, 4.682, 19.081]]}, "notes_on_the_results": {"known_limit": "Where our DFT code holds a lanthanide's 4f shell in the core, it uses pslibrary's PAW files with an added f projector. That projector was set by agreement with VASP, so a repeat in VASP isn't wholly independent. "}, "run_times": ["melt and quench of 2 cells with the learned potential PET-MAD, 64 runs (166 atoms): 2,256 to 5,454 s each on 4 vCPUs (AMD EPYC, Intel Xeon).", "r²SCAN relaxation in our DFT code, 128 runs (166 atoms): 138 to 1,035 s each on 16 vCPUs (AMD EPYC, Intel Xeon).", "HSE06 single point in our DFT code, 4 runs (166 atoms): 427 to 1,024 s each on 16 vCPUs (AMD EPYC, Intel Xeon)."]}